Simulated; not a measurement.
{"step": "MoO(Cp)* → Mo(Cp)* + O*", "abbreviations": {"Cp": "cyclopentadienyl, C5H5"}, "face": "Mo(321)", "about": "Part of a network of reactions for the thermal atomic layer deposition of Mo on itself. The slab was cut from the crystal at rev-vdW-DF2's lattice (a = 3.149 Å), and is 8.2 Å thick, with its lowest 45% of atoms held. It has narrow (110) terraces, between close-packed steps. In rev-vdW-DF2's tests of this slab with Cl, CO and an adatom, a finer k-mesh than the energies' moved an energy of adsorption by up to 0.02 eV (0.9%), a wider cell (where the site was the same) by 0.010 eV (0.5%), and more held layers by 0.007 eV (0.4%), where the percentages are of those energies' mean size.", "method": "Plane-wave PAW DFT in our DFT code. rev-vdW-DF2 made the structures and vibrations, from starts that learned potentials proposed, and r²SCAN+rVV10, optB88-vdW and RPBE are single points on those structures. optB88-vdW is close kin to rev-vdW-DF2, so their agreement shows little, and RPBE has no dispersion, so it binds large fragments too weakly. A star marks what is adsorbed. Each fragment is alone in its cell on a clean face, where a film that grows is crowded and rough. Energies are electronic, with no zero-point energy unless they say so. The slab is Mo66, with its lowest 30 atoms held, in a cell of 1.11 nm² by 25 Å, with a dipole correction. Its k-mesh is 2×2 shifted for structures and 3×3 for energies, which are extrapolated from a Gaussian smearing of 0.2 eV. Each energy had a search for lower electronic states. rev-vdW-DF2's also tested for a magnet, and the other methods have spin only where it found one. Wavenumbers are with the slab held still, so by the reduced mass the stretch of a bond to one of its atoms is too low, by up to about half where that atom is much the lighter. Reactants and products are each at their lowest found, and apart, from runs that aren't among those timed here. Atoms count as bonded within 1.22 times the sum of their covalent radii plus 0.1 Å, and hollows of different stacking aren't told apart.", "search": "The learned potential PET-MAD began 18 scans and 40 guesses with the bonds half made, and refined the lowest, which it also tried at 24 other places. Another learned potential climbed from 32 copies of the lowest tops. DFT tried 1 of the lowest paths, and a lower one may exist. Moves between sites and conformers are taken to be faster than the step. One calculator jumped between all these structures, which is the likely cause of any warning on its trajectory's energy.", "known_errors": ["Against 15 barriers of small molecules on Ru, Rh, Ir and NiAl, derived from measurements (three are those of functionals that match molecular beams, one of them RPBE), the mean absolute error was 0.41 eV (46% of the mean size) in rev-vdW-DF2, 0.50 (55%) in r²SCAN+rVV10, 0.35 (39%) in optB88-vdW and 0.16 (18%) in RPBE. On average rev-vdW-DF2 put the 7 from the gas 0.56 eV (77%) too low, the 5 splittings on the surface 0.29 eV (31%) too low and the 3 recombinations 0.28 eV (22%) too high. In rev-vdW-DF2, 29 differences between them of over 0.2 eV (0.87 on average) were 58% off, and 86% had the right sign. So rev-vdW-DF2 missed our pass mark (0.2 eV and 25%, with differences under 50% off and 85% right in sign). RPBE met it. Trends between faces are barely tested. No measured case had a halogen, a precursor or a large ligand, or was on Mo or a silicide.", "In all 26 whole reactions that were checked against tabulated enthalpies (of metal halides, carbonyls and RuO₄), all four methods put the way from the gaseous precursor to the film too far uphill, by a mean 1.6 to 1.9 eV a molecule (47% to 57% of the mean size). Their spread doesn't show this error, and how it's shared among the steps is unknown.", "A random 162 steps were searched again on PET-MAD alone, about three times as hard and from another seed. In rev-vdW-DF2 its top was over 0.1 eV lower (about 14% of a typical barrier) in 24, and that much higher in 11. Only 10 of the lower ones were converged saddles that lead to the products, and those were at most 0.5 eV lower.", "As a test of the program alone, VASP made r²SCAN+rVV10 single points on the same structures for 1099 steps of smaller fragments without spin. Its barriers differed from our DFT code's by a mean 0.004 eV (0.6% of their mean size), and by at most 0.03."], "outcome": "The top is a saddle that was converged on DFT's forces, with a negative curvature along its mode. DFT relaxations from its two sides gave the structures before and after it. Those could stop at 0.05 eV/Å, so either may be a shelf and no true minimum.", "top_above_the_reactants_eV": {"rev-vdW-DF2": 0.44, "r²SCAN+rVV10": 0.46, "optB88-vdW": 0.51, "RPBE": 0.57, "range": "0.13 eV, 26% of their mean size (0.07 eV without RPBE)"}, "reaction_energy_eV": {"rev-vdW-DF2": -0.03, "r²SCAN+rVV10": -0.05, "optB88-vdW": 0.07, "RPBE": 0.17, "range": "0.22 eV, of values near zero (0.12 eV without RPBE)", "signs": "differ"}, "rates": {"about": "By transition-state theory, at kT/h over the highest in free energy of the top and the two sides, with no tunnelling, diffusion or count of equivalent paths. Where two fragments meet, a constant is per site, and is to be multiplied by both coverages. The adsorbate's atoms vibrate harmonically on a rigid slab, with imaginary modes and those under 50 cm⁻¹ raised to that, which understates the entropy of what is loosely bound.", "°C": [200, 300, 400], "forward": {"rev-vdW-DF2_zero_point_change_to_the_top_eV": -0.06, "rev-vdW-DF2_prefactor_over_the_top_at_300_°C_per_s": "5.1e+12", "log10_rate_constant_per_s": {"rev-vdW-DF2": [8.6, 9.3, 9.9], "r²SCAN+rVV10": [8.4, 9.2, 9.7], "optB88-vdW": [7.9, 8.8, 9.4], "RPBE": [7.2, 8.2, 8.9], "range": [1.4, 1.1, 1.0], "range_without_RPBE": [0.7, 0.5, 0.5]}}, "backward": {"rev-vdW-DF2_zero_point_change_to_the_top_eV": -0.03, "rev-vdW-DF2_prefactor_over_the_top_at_300_°C_per_s": "9.7e+12", "log10_rate_constant_per_s": {"rev-vdW-DF2": [8.2, 9.1, 9.7], "r²SCAN+rVV10": [7.8, 8.7, 9.4], "optB88-vdW": [8.6, 9.4, 9.9], "RPBE": [8.9, 9.7, 10.2], "range": [1.1, 1.0, 0.8], "range_without_RPBE": [0.8, 0.7, 0.5]}}}, "in_rev-vdW-DF2": {"apart": {"MoO(Cp)*": "Mo to 6 Mo; C to 1 Mo (×2); C to 2 Mo (×3); O to 2 Mo", "Mo(Cp)*": "Mo to 6 Mo; C to 1 Mo (×2); C to 3 Mo (×2); H to 1 Mo (×2)", "O*": "O to 3 Mo"}, "along_the_path": {"before": {"eV_against_the_top_on_the_structures_mesh": -0.21, "parting_Mo1–O12_Å": 2.1, "bonded": "Mo to 6 Mo; C to 1 Mo (×2); C to 3 Mo (×2); H to 1 Mo (×2); O to 3 Mo"}, "top": {"eV_against_the_top_on_the_structures_mesh": 0.0, "parting_Mo1–O12_Å": 2.51, "bonded": "Mo to 6 Mo; C to 1 Mo (×2); C to 3 Mo (×2); H to 1 Mo (×2); O to 2 Mo"}, "after": {"eV_against_the_top_on_the_structures_mesh": -0.48, "parting_Mo1–O12_Å": 3.6, "bonded": "Mo to 6 Mo; C to 1 Mo (×2); C to 3 Mo (×2); H to 1 Mo (×2); O to 2 Mo"}}, "at_the_top": {"bonds_to_the_slab_Å": {"Mo1–Mo(s)": [2.52, 2.64, 2.65, 3.01, 3.01, 3.04], "C2–Mo(s)": [2.28], "C6–Mo(s)": [2.26], "C8–Mo(s)": [2.36, 2.41, 2.46], "H9–Mo(s)": [2.11], "C10–Mo(s)": [2.39, 2.41, 2.45], "H11–Mo(s)": [2.16], "O12–Mo(s)": [1.97, 2.04]}, "own_bonds_Å": {"Mo1–C2": 2.45, "Mo1–C4": 2.21, "C2–C4": 1.46, "C4–C6": 1.45, "C6–C8": 1.5, "C2–C10": 1.53, "C8–C10": 1.54, "Mo1–O12": 2.51}, "bader_charge_e": -1.96, "bader_charges_e": {"Mo1": 0.49, "C2": -0.3, "C4": -0.2, "C6": -0.23, "C8": -0.38, "C10": -0.39, "O12": -1.07}, "work_function_eV": {"clean": 4.45, "with_it": 4.07}, "d_band_centre_of_the_bonded_atoms_when_clean_eV": -0.19, "largest_move_of_a_slab_atom_Å": 0.21, "wavenumbers_cm-1": "137i 102 116 142 175 199 250 264 269 283 370 493 518 527 623 676 702 761 796 829 847 913 984 990 1017 1047 1057 1135 1210 1271 1280 2519 2565 2972 3001 3043", "structure_Å": "Mo1 0.00 0.00 0.80; C2 -0.69 2.23 1.54; H3 0.04 2.93 1.96; C4 -1.09 1.11 2.36; H5 -0.70 0.94 3.37; C6 -2.44 0.73 1.96; H7 -3.08 0.17 2.65; C8 -3.03 1.78 1.07; H9 -3.93 2.29 1.53; C10 -1.91 2.81 0.81; H11 -2.20 3.82 1.26; O12 0.51 -2.42 1.24; Mo(s) -0.95 0.31 -1.51; Mo(s) 1.11 -1.53 -1.54; Mo(s) 2.00 0.85 -0.69; Mo(s) 0.02 2.67 -0.58; Mo(s) -2.92 -0.42 0.08; Mo(s) -1.05 -2.31 0.04; Mo(s) -2.91 2.23 -1.35; Mo(s) -5.10 1.45 0.00; Mo(s) -1.92 4.70 -0.69; Mo(s) 1.09 -4.03 0.12"}}, "notes_on_the_results": {"doubts": ["MoO(Cp)* has a ring that lies on the slab, and holds its Mo by only one carbon, so it's well on the way to splitting."]}, "run_times": ["a search for a fragment's poses with the learned potential PET-MAD (78 atoms): 645 s on 16 vCPUs (AMD EPYC).", "a search for a step's saddles with the learned potential PET-MAD (78 atoms): 449 s on 16 vCPUs (AMD EPYC).", "rev-vdW-DF2 search for a saddle and its ends in our DFT code, with the learned potential PET-MAD choosing the steps (78 atoms): 530 s on 16 vCPUs (AMD EPYC).", "rev-vdW-DF2 relaxation of a slab in our DFT code (66 atoms): 29 s on 16 vCPUs (AMD EPYC).", "rev-vdW-DF2 single point on a slab in our DFT code, with a search for lower electronic states, 3 runs (66 to 78 atoms): 16 to 427 s each on 16 vCPUs (AMD EPYC, Intel Xeon).", "r²SCAN+rVV10 single point on a slab in our DFT code, with a search for lower electronic states, 2 runs (66 to 78 atoms): 117 to 149 s each on 16 vCPUs (AMD EPYC).", "optB88-vdW single point on a slab in our DFT code, with a search for lower electronic states, 2 runs (66 to 78 atoms): 36 to 204 s each on 16 vCPUs (AMD EPYC, Intel Xeon).", "RPBE single point on a slab in our DFT code, with a search for lower electronic states, 2 runs (66 to 78 atoms): 34 to 103 s each on 16 vCPUs (AMD EPYC, Intel Xeon).", "searches for saddles and their ends with a learned potential, and not DFT (78 atoms): 16 s on one shared H100.", "rev-vdW-DF2 force constants of an adsorbate by finite differences in our DFT code, 2 runs (78 atoms): 603 to 1,725 s each on 16 vCPUs (AMD EPYC, Intel Xeon)."]}